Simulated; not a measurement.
{"pair": "Cr–Lu", "atomic_numbers": [24, 71], "series": ["Short-range repulsion between Cr and another atom", "Short-range repulsion between Lu and another atom"], "about": "The energy of two neutral atoms as they're pushed together, over that of the separate atoms in the same method. It sets how an ion scatters and slows in plasma etching, sputtering and implantation. Each value is that of the lowest electronic state found with the nuclei at rest. A real collision can be too fast to stay in that state, and can eject electrons, and in a solid the neighbours change the last few eV.", "method": "All-electron calculations in PySCF, spin-unrestricted, with scalar relativity (spin-free X2C), Gaussian nuclei, density fitting and no spin–orbit coupling. The basis is Dyall's uncontracted all-electron triple-zeta one, to which we added even-tempered diffuse functions, and d and f functions in its gaps. It has no counterpoise correction. Of the functionals, r²SCAN is the main one, and only ωB97M-V has a term for dispersion.", "search": "At each distance r²SCAN searched the spins and the numbers of filled σ, π, δ and φ orbitals, in the like double-zeta basis, with real orbitals and the symmetry C2v. It moved one electron at a time, tried the neighbouring distances' configurations and orbitals, and tried opposite spins on the two atoms. The other methods ranked up to twelve of its configurations within 2 eV of its lowest, in that basis. Its own lowest few and each of theirs were then run in the triple-zeta basis, where each method gives its lowest. They all start from r²SCAN's orbitals, so they can miss a state that it puts higher or lacks, as where Hartree–Fock would part the two spins further, or slide into another of the same symmetry. No solution's stability was tested, so one may be a saddle point, and too high. For each free atom, up to eight within 2 eV were run in every method. A d-block atom was also run from every high-spin filling of its s and d orbitals, and of their hybrids. Under about 100 eV, Hartree–Fock then made a like search of its own for the pair, and gives the lower of its two results. MP2 and CCSD(T) weren't run on that search's states.", "correlated_methods": "CCSD(T) is unrestricted MP2 in the triple-zeta basis, plus the difference between CCSD(T) and MP2 in the double-zeta one, without its highest empty orbitals. For the pair it's the lowest over the configurations that are lowest in r²SCAN, ωB97M-V or MP2. A run with an amplitude over 0.6 has broken down, and isn't counted, for the pair or for an atom. CCSD(T) also needs the same Hartree–Fock determinant in both bases. So under 100 eV it isn't given where a jump in the difference between their MP2 correlation energies suggests otherwise, as at about 0.2% of points. MP2 and CCSD(T) correlate the outer 39 of the 95 electrons, and are given only at distances where a gap still lies between those and the rest. In MP2 tests of four heavy pairs that freeze shallow shells, that raised the repulsion by up to 4% at 20 to 110 eV, and by up to 16% at a few eV.", "formulas": "ZBL, Kr–C and Molière aren't calculations of this pair. They're the general screened Coulomb formulas that simulators of sputtering and implantation use, with the last two on Firsov's screening length, as in SDTrimSP's manual (Mutzke et al., report IPP 2019-02).", "numerical_checks": "A sample of 89 pairs was searched again, about twice as widely. Atoms with open d shells are the hardest to search, and there is one such atom in 39 of those pairs, and two in 14. Of the sample's 1845 distances, the second search was over 0.05 eV lower at 5 (at worst by 0.08 eV, for Mg–La at 2.2 Å, or 4% of its energy of 2.11 eV), and the first at 4 (at worst by 0.12 eV, for Br–Zr at 2 Å, or 7.1% of its energy of -1.67 eV). At 24 test geometries of 12 pairs, a much finer grid, exact integrals on the same density, and dropping fewer nearly dependent functions each moved r²SCAN's repulsion by at most 0.004 eV, and at most 0.7%.", "lab_check": "This sort of pair hasn't been checked against measurements, which we have only for pairs of noble gases. Pairs of noble gases missed our check against 26 curves of 14 pairs, which were fitted to the scattering of fast beams between 1954 and 1974, and mostly come from one review (Leonas, Sov. Phys. Usp. 15, 266 (1973)). At the middles of those curves, from 0.4 to 78 eV, r²SCAN's closest approach is off by a mean 5.4% (the mark was 5%, the signed mean is +3.7% and the worst 13%), CCSD(T)'s by 5.4% and the ZBL formula's by 9.7%. In its changes between pairs, of a mean 0.61 Å, r²SCAN is off by 21% (the mark was a third), with the right sign in 219 of the 222 over 0.1 Å.", "doubts": ["Some of these results are doubtful; see the notes after them."], "free_atoms_in_r²SCAN": {"Cr": {"spin": 6, "highest_filled_level_eV": -3.82}, "Lu": {"spin": 1, "highest_filled_level_eV": -2.62}}, "energies_eV": [{"distance_Å": 0.3, "r²SCAN": 9457.1, "LDA": 9439.6, "PBE0": 9452.1, "ωB97M-V": 9456.4, "Hartree–Fock": 9453.6, "ZBL": 10376.6, "Kr–C": 9687.0, "Molière": 10323.1}, {"distance_Å": 0.35, "r²SCAN": 6283.2, "LDA": 6268.8, "PBE0": 6279.5, "ωB97M-V": 6283.2, "Hartree–Fock": 6281.0, "MP2": 6282.3, "CCSD(T)": 6281.7, "ZBL": 6948.4, "Kr–C": 6465.0, "Molière": 7212.2}, {"distance_Å": 0.4, "r²SCAN": 4259.0, "LDA": 4247.3, "PBE0": 4256.1, "ωB97M-V": 4259.0, "Hartree–Fock": 4256.5, "MP2": 4254.8, "CCSD(T)": 4255.3, "ZBL": 4815.9, "Kr–C": 4455.9, "Molière": 5195.2}, {"distance_Å": 0.45, "r²SCAN": 2948.2, "LDA": 2938.7, "PBE0": 2946.4, "ωB97M-V": 2948.5, "Hartree–Fock": 2947.1, "MP2": 2942.7, "CCSD(T)": 2944.1, "ZBL": 3431.2, "Kr–C": 3152.1, "Molière": 3824.4}, {"distance_Å": 0.5, "r²SCAN": 2094.5, "LDA": 2086.5, "PBE0": 2093.5, "ωB97M-V": 2095.2, "Hartree–Fock": 2095.2, "MP2": 2089.1, "CCSD(T)": 2091.0, "ZBL": 2500.0, "Kr–C": 2278.5, "Molière": 2860.7}, {"distance_Å": 0.6, "r²SCAN": 1126.4, "LDA": 1120.2, "PBE0": 1126.3, "ωB97M-V": 1127.6, "Hartree–Fock": 1130.3, "MP2": 1121.1, "CCSD(T)": 1124.4, "ZBL": 1398.5, "Kr–C": 1253.7, "Molière": 1655.6}, {"distance_Å": 0.7, "r²SCAN": 629.4, "LDA": 624.2, "PBE0": 629.9, "ωB97M-V": 631.0, "Hartree–Fock": 636.4, "MP2": 623.8, "CCSD(T)": 628.4, "ZBL": 824.5, "Kr–C": 727.4, "Molière": 988.6}, {"distance_Å": 0.8, "r²SCAN": 354.3, "LDA": 349.9, "PBE0": 355.4, "ωB97M-V": 356.3, "Hartree–Fock": 364.0, "MP2": 347.8, "CCSD(T)": 354.2, "ZBL": 505.4, "Kr–C": 438.6, "Molière": 603.2}, {"distance_Å": 0.9, "r²SCAN": 203.4, "LDA": 199.7, "PBE0": 204.7, "ωB97M-V": 205.3, "Hartree–Fock": 213.4, "MP2": 197.0, "CCSD(T)": 203.5, "ZBL": 319.5, "Kr–C": 272.2, "Molière": 374.1}, {"distance_Å": 1.0, "r²SCAN": 120.2, "LDA": 116.9, "PBE0": 121.6, "ωB97M-V": 122.0, "Hartree–Fock": 130.6, "MP2": 114.0, "CCSD(T)": 120.6, "ZBL": 207.1, "Kr–C": 172.5, "Molière": 234.9}, {"distance_Å": 1.1, "r²SCAN": 72.79, "LDA": 69.64, "PBE0": 74.18, "ωB97M-V": 74.5, "Hartree–Fock": 83.54, "MP2": 66.57, "CCSD(T)": 73.36, "ZBL": 137.3, "Kr–C": 111.1, "Molière": 149.0}, {"distance_Å": 1.2, "r²SCAN": 44.53, "LDA": 41.52, "PBE0": 45.84, "ωB97M-V": 46.05, "Hartree–Fock": 54.98, "MP2": 39.28, "CCSD(T)": 45.26, "ZBL": 92.77, "Kr–C": 72.39, "Molière": 95.29}, {"distance_Å": 1.3, "r²SCAN": 26.96, "LDA": 24.07, "PBE0": 28.21, "ωB97M-V": 28.38, "Hartree–Fock": 36.66, "MP2": 22.22, "CCSD(T)": 27.66, "ZBL": 63.83, "Kr–C": 47.63, "Molière": 61.37}, {"distance_Å": 1.4, "r²SCAN": 16.26, "LDA": 13.5, "PBE0": 17.44, "ωB97M-V": 17.58, "Hartree–Fock": 24.84, "MP2": 13.44, "CCSD(T)": 17.01, "ZBL": 44.63, "Kr–C": 31.59, "Molière": 39.76}, {"distance_Å": 1.5, "r²SCAN": 9.795, "LDA": 7.268, "PBE0": 10.65, "ωB97M-V": 10.93, "Hartree–Fock": 17.34, "MP2": 6.134, "CCSD(T)": 10.29, "ZBL": 31.68, "Kr–C": 21.08, "Molière": 25.89}, {"distance_Å": 1.6, "r²SCAN": 5.584, "LDA": 3.249, "PBE0": 6.394, "ωB97M-V": 6.652, "Hartree–Fock": 12.38, "MP2": 3.268, "CCSD(T)": 6.162, "ZBL": 22.79, "Kr–C": 14.14, "Molière": 16.94}, {"distance_Å": 1.8, "r²SCAN": 1.68, "LDA": -0.295, "PBE0": 2.397, "ωB97M-V": 2.612, "Hartree–Fock": 6.524, "MP2": 2.176, "CCSD(T)": 2.084, "ZBL": 12.22, "Kr–C": 6.44, "Molière": 7.33}, {"distance_Å": 2.0, "r²SCAN": 0.392, "LDA": -1.239, "PBE0": 1.006, "ωB97M-V": 1.21, "Hartree–Fock": 3.649, "MP2": 0.623, "CCSD(T)": 0.725, "ZBL": 6.817, "Kr–C": 2.973, "Molière": 3.212}, {"distance_Å": 2.2, "r²SCAN": -0.219, "LDA": -1.331, "PBE0": 0.153, "ωB97M-V": 0.288, "Hartree–Fock": 2.039, "MP2": 0.578, "CCSD(T)": -0.058, "ZBL": 3.921, "Kr–C": 1.387, "Molière": 1.421}, {"distance_Å": 2.4, "r²SCAN": -0.683, "LDA": -1.578, "PBE0": -0.382, "ωB97M-V": -0.368, "Hartree–Fock": 0.963, "MP2": -0.025, "CCSD(T)": -0.498, "ZBL": 2.309, "Kr–C": 0.652, "Molière": 0.634}], "closest_approach": {"about": "The turning point of a head-on collision with that energy in the centre-of-mass frame, by interpolating each method's energies.", "values": [{"energy_eV": 1, "distance_Å": {"r²SCAN": 1.884, "LDA": 1.696, "PBE0": 2.001, "ωB97M-V": 2.039, "Hartree–Fock": 2.391, "MP2": 1.911, "CCSD(T)": 1.948, "ZBL": 2.73, "Kr–C": 2.286, "Molière": 2.287}, "formulas'_errors_in_%_of_r²SCAN's_distance": {"ZBL": 44.9, "Kr–C": 21.4, "Molière": 21.4}, "of_the_methods_but_Hartree–Fock": {"spread_in_%_of_r²SCAN's_distance": 18.2, "against_ZBL": "all stop the atoms closer together"}}, {"energy_eV": 3, "distance_Å": {"r²SCAN": 1.705, "LDA": 1.609, "PBE0": 1.752, "ωB97M-V": 1.768, "Hartree–Fock": 2.069, "MP2": 1.631, "CCSD(T)": 1.732, "ZBL": 2.3, "Kr–C": 1.998, "Molière": 2.017}, "formulas'_errors_in_%_of_r²SCAN's_distance": {"ZBL": 34.9, "Kr–C": 17.1, "Molière": 18.3}, "of_the_methods_but_Hartree–Fock": {"spread_in_%_of_r²SCAN's_distance": 9.3, "against_ZBL": "all stop the atoms closer together"}}, {"energy_eV": 10, "distance_Å": {"r²SCAN": 1.496, "LDA": 1.45, "PBE0": 1.512, "ωB97M-V": 1.518, "Hartree–Fock": 1.665, "MP2": 1.44, "CCSD(T)": 1.506, "ZBL": 1.867, "Kr–C": 1.688, "Molière": 1.725}, "formulas'_errors_in_%_of_r²SCAN's_distance": {"ZBL": 24.8, "Kr–C": 12.8, "Molière": 15.3}, "of_the_methods_but_Hartree–Fock": {"spread_in_%_of_r²SCAN's_distance": 5.2, "against_ZBL": "all stop the atoms closer together"}}, {"energy_eV": 30, "distance_Å": {"r²SCAN": 1.279, "LDA": 1.26, "PBE0": 1.287, "ωB97M-V": 1.288, "Hartree–Fock": 1.351, "MP2": 1.247, "CCSD(T)": 1.283, "ZBL": 1.516, "Kr–C": 1.413, "Molière": 1.466}, "formulas'_errors_in_%_of_r²SCAN's_distance": {"ZBL": 18.6, "Kr–C": 10.5, "Molière": 14.6}, "of_the_methods_but_Hartree–Fock": {"spread_in_%_of_r²SCAN's_distance": 3.2, "against_ZBL": "all stop the atoms closer together"}}, {"energy_eV": 100, "distance_Å": {"r²SCAN": 1.036, "LDA": 1.03, "PBE0": 1.039, "ωB97M-V": 1.04, "Hartree–Fock": 1.059, "MP2": 1.024, "CCSD(T)": 1.037, "ZBL": 1.18, "Kr–C": 1.124, "Molière": 1.189}, "formulas'_errors_in_%_of_r²SCAN's_distance": {"ZBL": 13.9, "Kr–C": 8.5, "Molière": 14.7}, "of_the_methods_but_Hartree–Fock": {"spread_in_%_of_r²SCAN's_distance": 1.5, "against_ZBL": "all stop the atoms closer together"}}, {"energy_eV": 300, "distance_Å": {"r²SCAN": 0.83, "LDA": 0.827, "PBE0": 0.83, "ωB97M-V": 0.831, "Hartree–Fock": 0.836, "MP2": 0.826, "CCSD(T)": 0.83, "ZBL": 0.914, "Kr–C": 0.879, "Molière": 0.947}, "formulas'_errors_in_%_of_r²SCAN's_distance": {"ZBL": 10.2, "Kr–C": 6.0, "Molière": 14.2}, "of_the_methods_but_Hartree–Fock": {"spread_in_%_of_r²SCAN's_distance": 0.6, "against_ZBL": "all stop the atoms closer together"}}, {"energy_eV": 1000, "distance_Å": {"r²SCAN": 0.62, "LDA": 0.619, "PBE0": 0.62, "ωB97M-V": 0.62, "Hartree–Fock": 0.621, "MP2": 0.619, "CCSD(T)": 0.62, "ZBL": 0.662, "Kr–C": 0.641, "Molière": 0.698}, "formulas'_errors_in_%_of_r²SCAN's_distance": {"ZBL": 6.8, "Kr–C": 3.3, "Molière": 12.5}, "of_the_methods_but_Hartree–Fock": {"spread_in_%_of_r²SCAN's_distance": 0.2, "against_ZBL": "all stop the atoms closer together"}}, {"energy_eV": 3000, "distance_Å": {"r²SCAN": 0.4475, "LDA": 0.4471, "PBE0": 0.4475, "ωB97M-V": 0.4476, "Hartree–Fock": 0.4475, "MP2": 0.4473, "CCSD(T)": 0.4474, "ZBL": 0.4708, "Kr–C": 0.4574, "Molière": 0.4917}, "formulas'_errors_in_%_of_r²SCAN's_distance": {"ZBL": 5.2, "Kr–C": 2.2, "Molière": 9.9}, "of_the_methods_but_Hartree–Fock": {"spread_in_%_of_r²SCAN's_distance": 0.1, "against_ZBL": "all stop the atoms closer together"}}]}, "momentum_transfer_cross_section": {"about": "The classical scattering integral of 1 − cos θ over the impact area, at that energy in the centre-of-mass frame, by our own quadrature. A calculated curve counts only where it's positive, so the pair's attraction is left out. The nuclear stopping is the energy that the moving atom loses to one at rest, integrated over the impact area, and so is that area times half its loss in a head-on collision. It's for the elements' mean masses, and leaves out electronic stopping.", "values": [{"energy_eV": 100, "area_Å²": {"r²SCAN": 3.85, "LDA": 3.81, "PBE0": 3.87, "ωB97M-V": 3.88, "MP2": 3.72, "CCSD(T)": 3.86, "ZBL": 5.08, "Kr–C": 4.57, "Molière": 5.04}, "formulas'_errors_in_%_of_r²SCAN's_area": {"ZBL": 32.0, "Kr–C": 18.6, "Molière": 30.8}, "nuclear_stopping": {"Cr on Lu": {"energy_in_the_laboratory_eV": 130, "eV_Å²": {"r²SCAN": 176.0, "ZBL": 233.0}}, "Lu on Cr": {"energy_in_the_laboratory_eV": 436, "eV_Å²": {"r²SCAN": 594.0, "ZBL": 784.0}}}}, {"energy_eV": 300, "area_Å²": {"r²SCAN": 2.51, "LDA": 2.5, "PBE0": 2.52, "ωB97M-V": 2.52, "MP2": 2.48, "CCSD(T)": 2.51, "ZBL": 3.12, "Kr–C": 2.88, "Molière": 3.29}, "formulas'_errors_in_%_of_r²SCAN's_area": {"ZBL": 24.2, "Kr–C": 14.5, "Molière": 31.1}, "nuclear_stopping": {"Cr on Lu": {"energy_in_the_laboratory_eV": 389, "eV_Å²": {"r²SCAN": 345.0, "ZBL": 429.0}}, "Lu on Cr": {"energy_in_the_laboratory_eV": 1309, "eV_Å²": {"r²SCAN": 1160.0, "ZBL": 1440.0}}}}, {"energy_eV": 1000, "area_Å²": {"r²SCAN": 1.46, "LDA": 1.46, "PBE0": 1.46, "ωB97M-V": 1.46, "MP2": 1.46, "CCSD(T)": 1.46, "ZBL": 1.7, "Kr–C": 1.58, "Molière": 1.87}, "formulas'_errors_in_%_of_r²SCAN's_area": {"ZBL": 16.0, "Kr–C": 8.3, "Molière": 28.0}, "nuclear_stopping": {"Cr on Lu": {"energy_in_the_laboratory_eV": 1297, "eV_Å²": {"r²SCAN": 671.0, "ZBL": 778.0}}, "Lu on Cr": {"energy_in_the_laboratory_eV": 4365, "eV_Å²": {"r²SCAN": 2260.0, "ZBL": 2620.0}}}}, {"energy_eV": 3000, "area_Å²": {"r²SCAN": 0.798, "LDA": 0.797, "PBE0": 0.798, "ωB97M-V": 0.798, "MP2": 0.798, "CCSD(T)": 0.797, "ZBL": 0.894, "Kr–C": 0.841, "Molière": 0.991}, "formulas'_errors_in_%_of_r²SCAN's_area": {"ZBL": 12.0, "Kr–C": 5.4, "Molière": 24.1}, "nuclear_stopping": {"Cr on Lu": {"energy_in_the_laboratory_eV": 3892, "eV_Å²": {"r²SCAN": 1100.0, "ZBL": 1230.0}}, "Lu on Cr": {"energy_in_the_laboratory_eV": 13095, "eV_Å²": {"r²SCAN": 3690.0, "ZBL": 4140.0}}}}]}, "electronic_states": {"about": "In r²SCAN. The screening is the energy as a share of the bare nuclei's repulsion. The spin is the excess of electrons with one spin over those with the other, or 2S. Where S² is well over S(S + 1), the determinant mixes several spin states, and its spin needn't be the true ground state's. Other methods' spins are given where their lowest configuration's differs. A dipole is positive if the second atom's end is. The next configuration's energy is over the lowest's, and is given only where one that was run lies within 1 eV. It has to differ in its numbers of σ, π, δ or φ electrons, or of doubly filled orbitals.", "values": [{"distance_Å": 0.3, "screening": 0.116, "electrons": "35 σ, 40 π, 16 δ, 4 φ", "spin": 1, "S²": 0.76, "highest_filled_level_eV": -4.42, "dipole_D": 0.75, "starts_tried": 7}, {"distance_Å": 0.35, "screening": 0.0896, "electrons": "35 σ, 40 π, 16 δ, 4 φ", "spin": 1, "S²": 0.76, "highest_filled_level_eV": -5.37, "dipole_D": 3.09, "starts_tried": 7}, {"distance_Å": 0.4, "screening": 0.0694, "electrons": "35 σ, 40 π, 16 δ, 4 φ", "spin": 1, "S²": 0.77, "highest_filled_level_eV": -5.83, "dipole_D": 2.6, "starts_tried": 7}, {"distance_Å": 0.45, "screening": 0.0541, "electrons": "35 σ, 40 π, 16 δ, 4 φ", "spin": 1, "S²": 0.78, "highest_filled_level_eV": -5.84, "dipole_D": 0.68, "starts_tried": 6}, {"distance_Å": 0.5, "screening": 0.0427, "electrons": "35 σ, 40 π, 16 δ, 4 φ", "spin": 1, "S²": 0.77, "highest_filled_level_eV": -5.41, "dipole_D": -1.08, "starts_tried": 6}, {"distance_Å": 0.6, "screening": 0.0275, "electrons": "35 σ, 40 π, 16 δ, 4 φ", "spin": 1, "S²": 0.76, "highest_filled_level_eV": -4.61, "dipole_D": -2.59, "starts_tried": 6}, {"distance_Å": 0.7, "screening": 0.018, "electrons": "35 σ, 40 π, 16 δ, 4 φ", "spin": 1, "S²": 0.75, "highest_filled_level_eV": -5.18, "dipole_D": -1.92, "next_configuration_eV": 0.95, "starts_tried": 6}, {"distance_Å": 0.8, "screening": 0.0116, "electrons": "36 σ, 39 π, 16 δ, 4 φ", "spin": 1, "S²": 0.75, "highest_filled_level_eV": -4.32, "dipole_D": -1.35, "starts_tried": 9}, {"distance_Å": 0.9, "screening": 0.00746, "electrons": "36 σ, 39 π, 16 δ, 4 φ", "spin": 1, "S²": 0.75, "highest_filled_level_eV": -3.82, "dipole_D": -0.84, "starts_tried": 12}, {"distance_Å": 1.0, "screening": 0.0049, "electrons": "36 σ, 39 π, 16 δ, 4 φ", "spin": 1, "S²": 0.76, "highest_filled_level_eV": -3.57, "dipole_D": -0.66, "starts_tried": 14}, {"distance_Å": 1.1, "screening": 0.00326, "electrons": "36 σ, 39 π, 16 δ, 4 φ", "spin": 1, "S²": 0.76, "highest_filled_level_eV": -3.43, "dipole_D": -0.47, "next_configuration_eV": 0.56, "starts_tried": 14}, {"distance_Å": 1.2, "screening": 0.00218, "electrons": "36 σ, 40 π, 15 δ, 4 φ", "spin": 1, "S²": 0.75, "highest_filled_level_eV": -3.38, "dipole_D": -0.52, "next_configuration_eV": 0.15, "starts_tried": 19}, {"distance_Å": 1.3, "screening": 0.00143, "electrons": "36 σ, 40 π, 15 δ, 4 φ", "spin": 1, "S²": 0.76, "highest_filled_level_eV": -3.09, "dipole_D": -0.18, "spin_in_other_methods": {"Hartree–Fock": 3}, "next_configuration_eV": 0.7, "starts_tried": 14}, {"distance_Å": 1.4, "screening": 0.000928, "electrons": "36 σ, 40 π, 15 δ, 4 φ", "spin": 1, "S²": 0.76, "highest_filled_level_eV": -2.68, "dipole_D": 0.2, "spin_in_other_methods": {"Hartree–Fock": 3}, "next_configuration_eV": 0.53, "starts_tried": 15}, {"distance_Å": 1.5, "screening": 0.000599, "electrons": "37 σ, 40 π, 14 δ, 4 φ", "spin": 3, "S²": 3.77, "highest_filled_level_eV": -3.18, "dipole_D": 0.78, "spin_in_other_methods": {"LDA": 1, "MP2": 1, "CCSD(T)": 1}, "next_configuration_eV": 0.11, "starts_tried": 22}, {"distance_Å": 1.6, "screening": 0.000364, "electrons": "37 σ, 40 π, 14 δ, 4 φ", "spin": 3, "S²": 3.79, "highest_filled_level_eV": -3.42, "dipole_D": 0.72, "spin_in_other_methods": {"Hartree–Fock": 5, "MP2": 1}, "next_configuration_eV": 0.71, "starts_tried": 16}, {"distance_Å": 1.8, "screening": 0.000123, "electrons": "37 σ, 40 π, 14 δ, 4 φ", "spin": 3, "S²": 3.9, "highest_filled_level_eV": -3.47, "dipole_D": 0.83, "spin_in_other_methods": {"Hartree–Fock": 5, "MP2": 5}, "next_configuration_eV": 0.84, "starts_tried": 17}, {"distance_Å": 2.0, "screening": 3.19e-05, "electrons": "37 σ, 40 π, 14 δ, 4 φ", "spin": 3, "S²": 4.21, "highest_filled_level_eV": -3.01, "dipole_D": 0.88, "spin_in_other_methods": {"Hartree–Fock": 5, "MP2": 1}, "next_configuration_eV": 0.34, "starts_tried": 21}, {"distance_Å": 2.2, "screening": -1.97e-05, "electrons": "38 σ, 39 π, 14 δ, 4 φ", "spin": 5, "S²": 9.11, "highest_filled_level_eV": -3.59, "dipole_D": 0.73, "spin_in_other_methods": {"Hartree–Fock": 7}, "next_configuration_eV": 0.23, "starts_tried": 20}, {"distance_Å": 2.4, "screening": -6.68e-05, "electrons": "38 σ, 39 π, 14 δ, 4 φ", "spin": 5, "S²": 9.32, "highest_filled_level_eV": -3.33, "dipole_D": 0.8, "spin_in_other_methods": {"Hartree–Fock": 7, "MP2": 7}, "next_configuration_eV": 0.41, "starts_tried": 17}]}, "convergence_with_the_basis": [{"distance_Å": 0.45, "r²SCAN_eV": {"double_zeta": 2986.1, "triple_zeta": 2948.2, "quadruple_zeta": 2945.0}, "triple_over_quadruple_in_%": 0.1}, {"distance_Å": 0.8, "r²SCAN_eV": {"double_zeta": 363.0, "triple_zeta": 354.3, "quadruple_zeta": 353.4}, "triple_over_quadruple_in_%": 0.3}, {"distance_Å": 1.3, "r²SCAN_eV": {"double_zeta": 27.15, "triple_zeta": 26.96, "quadruple_zeta": 26.83}, "triple_over_quadruple_in_%": 0.5}, {"distance_Å": 1.6, "r²SCAN_eV": {"double_zeta": 5.471, "triple_zeta": 5.584, "quadruple_zeta": 5.554}, "triple_over_quadruple_in_%": 0.5}], "against_VASP": {"about": "How close VASP's PAW files can come. These are other runs than those above: r²SCAN without spin and with Fermi smearing of 0.3 eV, for the pair and its atoms, so that both codes treat spin and occupations alike. The values are free energies. VASP had its PBE-made files, a cubic box of 11 Å and the stated cutoff. Its error is against PySCF with all electrons, and includes those of its frozen cores, its overlapping spheres, its cutoff and its box, and that of PySCF's basis. The box's reached 3.5% in tests with Cs, at 3 eV. VASP's error is given as a percentage only where the all-electron repulsion is over 3 eV. A null is a run that didn't converge or finish, as VASP's may not where its spheres overlap far.", "values": [{"distance_Å": 1.0, "all_electrons_eV": 115.6, "VASP_eV": {"Cr and Lu_3 at 400 eV": 67.9, "Cr_pv and Lu at 400 eV": 176.2, "Cr_sv_GW and Lu at 900 eV": 245.0}, "error_in_%": {"Cr and Lu_3 at 400 eV": -41.3, "Cr_pv and Lu at 400 eV": 52.4, "Cr_sv_GW and Lu at 900 eV": 112.0}}, {"distance_Å": 1.1, "all_electrons_eV": 68.11, "VASP_eV": {"Cr and Lu_3 at 400 eV": 41.78, "Cr_pv and Lu at 400 eV": 103.1, "Cr_sv_GW and Lu at 900 eV": 147.3}, "error_in_%": {"Cr and Lu_3 at 400 eV": -38.7, "Cr_pv and Lu at 400 eV": 51.4, "Cr_sv_GW and Lu at 900 eV": 116.2}}, {"distance_Å": 1.2, "all_electrons_eV": 39.75, "VASP_eV": {"Cr and Lu_3 at 400 eV": 25.11, "Cr_pv and Lu at 400 eV": 62.84, "Cr_sv_GW and Lu at 900 eV": 84.07}, "error_in_%": {"Cr and Lu_3 at 400 eV": -36.8, "Cr_pv and Lu at 400 eV": 58.1, "Cr_sv_GW and Lu at 900 eV": 111.5}}, {"distance_Å": 1.3, "all_electrons_eV": 22.37, "VASP_eV": {"Cr and Lu_3 at 400 eV": 14.39, "Cr_pv and Lu at 400 eV": 36.71, "Cr_sv_GW and Lu at 900 eV": 44.87}, "error_in_%": {"Cr and Lu_3 at 400 eV": -35.7, "Cr_pv and Lu at 400 eV": 64.1, "Cr_sv_GW and Lu at 900 eV": 100.6}}, {"distance_Å": 1.4, "all_electrons_eV": 11.71, "VASP_eV": {"Cr and Lu_3 at 400 eV": 7.542, "Cr_pv and Lu at 400 eV": 19.73, "Cr_sv_GW and Lu at 900 eV": 22.15}, "error_in_%": {"Cr and Lu_3 at 400 eV": -35.6, "Cr_pv and Lu at 400 eV": 68.5, "Cr_sv_GW and Lu at 900 eV": 89.2}}, {"distance_Å": 1.5, "all_electrons_eV": 5.273, "VASP_eV": {"Cr and Lu_3 at 400 eV": 3.245, "Cr_pv and Lu at 400 eV": 9.7, "Cr_sv_GW and Lu at 900 eV": 9.927}, "error_in_%": {"Cr and Lu_3 at 400 eV": -38.5, "Cr_pv and Lu at 400 eV": 84.0, "Cr_sv_GW and Lu at 900 eV": 88.3}}, {"distance_Å": 1.6, "all_electrons_eV": 1.496, "VASP_eV": {"Cr and Lu_3 at 400 eV": 0.594, "Cr_pv and Lu at 400 eV": 4.061, "Cr_sv_GW and Lu at 900 eV": 3.613}}, {"distance_Å": 1.8, "all_electrons_eV": -1.859, "VASP_eV": {"Cr and Lu_3 at 400 eV": -1.988, "Cr_pv and Lu at 400 eV": -0.922, "Cr_sv_GW and Lu at 900 eV": -1.356}}, {"distance_Å": 2.0, "all_electrons_eV": -2.84, "VASP_eV": {"Cr and Lu_3 at 400 eV": -2.89, "Cr_pv and Lu at 400 eV": -2.525, "Cr_sv_GW and Lu at 900 eV": -2.683}}, {"distance_Å": 2.2, "all_electrons_eV": -2.968, "VASP_eV": {"Cr and Lu_3 at 400 eV": -3.018, "Cr_pv and Lu at 400 eV": -2.817, "Cr_sv_GW and Lu at 900 eV": -2.884}}]}, "notes_on_the_results": {"doubts": ["At 1.4, 1.6, 2 Å a coupled-cluster amplitude is over 0.25, so one determinant describes the pair poorly, and MP2 and CCSD(T) are less sure there.", "At 1.2, 1.3, 1.4, 1.5, 1.6 Å MP2 is over 1.5 eV and over 10% from CCSD(T), so its second order isn't enough there."]}, "run_times": ["a free atom's levels in PySCF, in r²SCAN and then Hartree–Fock, to choose its frozen core, 2 runs (1 atoms): 7 to 18 s each on 16 vCPUs (AMD EPYC).", "all-electron runs of a free atom in PySCF: a search of its configurations in r²SCAN, and then LDA, PBE0, ωB97M-V, Hartree–Fock, MP2 and CCSD(T), 2 runs (1 atoms): 36 to 193 s each on 16 vCPUs (AMD EPYC).", "all-electron runs of the pair at each distance in PySCF: a search of its configurations in r²SCAN, and then LDA, PBE0, ωB97M-V, Hartree–Fock, MP2 and CCSD(T) (2 atoms): 19,274 s on 32 vCPUs (Intel Xeon).", "a search of the pair's configurations, in all-electron Hartree–Fock in PySCF (2 atoms): 6,793 s on 16 vCPUs (AMD EPYC).", "all-electron runs of a free atom in PySCF, from each high-spin filling of its s and d orbitals: r²SCAN, LDA, PBE0, ωB97M-V, Hartree–Fock, MP2 and CCSD(T), 2 runs (1 atoms): 90 to 280 s each on 16 vCPUs (AMD EPYC).", "all-electron r²SCAN single points without spin in PySCF, of the pair and its atoms (2 atoms): 410 s on 16 vCPUs (AMD EPYC)."]}